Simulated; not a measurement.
{"reaction": "[FeCl₂(H₂O)₄]⁺ + Cl⁻ ⇌ [FeCl₃(H₂O)₃] + H₂O", "what": "Binding of Cl⁻, to give Fe(III) with 3 × chloride, at a net charge of 0", "ligand": {"name": "chloride", "as_a_neutral_molecule": "HCl", "SMILES_without_its_movable_protons,_and_with_its_donors_numbered": "[Cl-:1]"}, "about": "An equilibrium in water at 25 °C and infinite dilution, of the sort that decides what wet etches, cleans and polishes dissolve and keep in solution. A complex here has one central atom, and is given in its lowest form found, with whatever number of bound waters that has. Ions and ligands are crossed to fill series, so many of these species would really precipitate, polymerise or react further, or form too slowly to be seen, and none of that is considered.", "series": ["Binding of Cl⁻, to give M(III) with 3 × chloride, at a net charge of 0", "Binding of L, with a charge of −1, to give Fe(III) with 3 × L, at a net charge of 0", "Binding of Cl⁻, to give Fe(III) with n × chloride, at a net charge of +3 − n"], "method": {"solvent": "There are two models of the water, both inside a continuum. The fuller one gives each solute 12 explicit outer waters, beyond any that are bound to its centre. The other has no outer waters. The continuum has no hydrogen bonds, and hydrates small or highly charged ions too weakly, so without outer waters a reaction that neutralises charge is often too favourable by many powers of ten.", "structures": "The learned potential OrbMol-v2, with a cheap continuum and corrections from DFT, searched the number of bound waters, the donors, the protons' places, the shape and the conformation. The lowest forms were then relaxed in B3LYP-D4 by PySCF, in C-PCM water with SMD's radii, with def2-SVP on H to F, def2-TZVP on heavier atoms (less the main groups' f functions), and diffuse functions on N, chalcogens and halogens. They were ranked by their free energy in ωB97M-V, the main method, less 8 kJ/mol for each bound water, which is our estimate of its gain from outer waters. The lowest was given outer waters, as were any close second and any likely form with one or two more bound waters, which may last only among outer ones. The lowest of those was then taken, by that method and the potential's vibrations, or by DFT's own where those were in doubt. It's used in every method. The model with no outer waters uses the form from which that cluster was begun, which needn't be its own lowest. Except under its clusters, a species is described below as it is with no outer waters.", "outer_waters": "The learned potential searched about 250 arrangements of the outer waters on that form, and B3LYP-D4 relaxed the whole of the likeliest cluster in which the solute keeps its protons and ligands. Its vibrations are from one-sided differences of DFT's forces, less the potential's estimate of their anharmonic error. A solute X has the chemical potential of X(H₂O)₁₂, less that of (H₂O)₁₂ at a twelfth of the liquid's concentration. One minimum so stands for the liquid's many arrangements. Bound waters may come off as it relaxes, which leaves more than 12 outer ones, and those further ones are subtracted at water's own chemical potential. The solute's conformation isn't searched again among the waters, so it may keep an inner hydrogen bond that they would really open. A free ligand, or an ion with only water's ligands, usually has the mean of two or three independent searches. Any CCSD(T) value with outer waters is ωB97M-V's, plus what CCSD(T) changes in the reaction without them, in which each proton is for this counted as H₃O⁺ less H₂O. There is none if a species has another form among the waters.", "free_energies": "All methods share the terms for nuclear motion: a rigid rotor with B3LYP-D4's unscaled harmonic vibrations, from differences of its forces, with Grimme's free-rotor entropy for modes under about 100 cm⁻¹. Small imaginary wavenumbers, which waters' nearly free turns often give, count as real. The terms include the spin's multiplicity and the symmetry number, which for a complex and its clusters is that of its donors on the nearest ideal polyhedron, halved if it's chiral and its ligand isn't. A linear complex has the whole molecule's, if that is larger. Other forms, conformers and orbital degeneracy aren't counted. Solutes are at 1 mol/L, and water is the pure liquid.", "stand_ins": "So it searched again, with a closed-shell element standing in for the centre, for the forms of [FeCl₂(H₂O)₄]⁺, and for the forms of [FeCl₃(H₂O)₃]. DFT relaxed both results with the real element, and the second was taken if it was clearly lower or a new form.", "energies": "Final energies are single points by PySCF, in the def2-TZVPD basis with density fitting, in SMD's continuum of water at 25 °C, with SMD18's radii for Br and I and at least 2 Å for each metal. Elements past Kr have def2's scalar-relativistic core potentials, and there is no other relativity, no spin–orbit coupling and no counterpoise correction. The second continuum is C-PCM, with 1.2 times the van der Waals radii (1.32 Å for H, and at least 2.4 Å for metals) and no surface tensions. The values in a vacuum are on the same structures. There most ions with two or more negative charges don't bind their last electrons, which only the basis holds in. Open shells are unrestricted. Several fillings of the centre's open shell were tried where its levels lie close.", "water": "With outer waters, a water molecule's chemical potential is the step from (H₂O)₁₂ to (H₂O)₁₃, by the means of about 16 searches of each. Without them, it's that of one molecule in the continuum, at 55.34 mol/L.", "properties": "Charges, spins and Wiberg's bond orders are of ωB97M-V's orbitals in SMD, in intrinsic atomic orbitals that are built on the free atoms' Hartree–Fock orbitals. The frontier levels are that calculation's too, where the lowest empty one is often a diffuse state, and the dipole is about the centre of mass.", "tests": "Of 464 species that were searched again with twice the starts, 13 came out over 14 kJ/mol lower with outer waters, which is 2.5 powers of ten in a constant, and 13 as much higher. The largest fall was 25 kJ/mol. Of 925 searches of outer waters on ions that had several, 1 ended over 25 kJ/mol above their middle one, or the lower of two. Such a stray is left out, but wouldn't be noticed in a complex with a ligand, which nearly always has only one. In 189 reactions with no outer waters, ωB97M-V/def2-QZVPPD was 2.9 kJ/mol from the main method on average (4.2% of their free energies' mean size). In 189 reactions with no outer waters, ωB97M-V by Psi4 was 0.9 kJ/mol from the main method on average (1.3% of their free energies' mean size).", "runs": "The runs below include those on rival forms, whose warnings needn't apply to the forms that are used."}, "results": [{"model": "with 12 outer waters", "equation": "[FeCl₂(H₂O)₄]⁺ + Cl⁻ ⇌ [FeCl₃(H₂O)₃] + H₂O", "known_error": "Against 553 binding constants that were measured, or follow from measured constants, ωB97M-V's values with 12 outer waters were 2.5 powers of ten off on average (50% of their mean size), with a mean error of +1.8. The other methods' average misses were: PBE0-D3(BJ) 3.3, r²SCAN-D4 2.9, CCSD(T) 2.5 (on 131). Between like-charged cases that differ only in the ion or the ligand, the 2741 changes were off by 67% of their measured mean size, and 92% of the 1754 of a power of ten or more had the right sign. Within one oxidation state, the 2708 changes were off by 67% of their measured mean size, and 92% of the 1736 of a power of ten or more had the right sign. The check of ωB97M-V, whose marks were 2 powers of ten, 50% and 85%, was missed. For the 270 with a ligand that we class, like this one, as binding by one donor, the mean error was +0.3, with a standard deviation of 1.9. For the 47 with this case's charges, the mean error was +0.0, with a standard deviation of 2.1. For the 19 with this ion, the mean error was +2.4, with a standard deviation of 4.2. For the 39 with this ligand, the mean error was −1.0, with a standard deviation of 2.0.", "scatter": "Independent searches of one solute's outer waters scatter by about 6 kJ/mol, which here is a standard deviation of about 1.5 in the value.", "log₁₀ K of binding": {"ωB97M-V": 2.1, "PBE0-D3(BJ)": 2.1, "r²SCAN-D4": 1.9}, "agreement": "The 3 methods agree in sign, and span 0.2, or 10% of ωB97M-V's value. They share the structures and the model of the water, whose errors aren't in that spread."}, {"model": "with no outer waters", "equation": "[FeCl₂(H₂O)₄]⁺ + Cl⁻ ⇌ [FeCl₃(H₂O)₃] + H₂O", "known_error": "Against 553 binding constants that were measured, or follow from measured constants, ωB97M-V's values with no outer waters were 9.3 powers of ten off on average (185% of their mean size), with a mean error of +9.3. The other methods' average misses were: PBE0-D3(BJ) 10.0, r²SCAN-D4 10.1, LC-ωPBE-D3(BJ) 10.4, CCSD(T) 9.1 (on 188). Between like-charged cases that differ only in the ion or the ligand, the 2741 changes were off by 121% of their measured mean size, and 93% of the 1754 of a power of ten or more had the right sign. Within one oxidation state, the 2708 changes were off by 120% of their measured mean size, and 93% of the 1736 of a power of ten or more had the right sign. The check of ωB97M-V, whose marks were 2 powers of ten, 50% and 85%, was missed. For the 270 with a ligand that we class, like this one, as binding by one donor, the mean error was +6.9, with a standard deviation of 5.1. For the 47 with this case's charges, the mean error was +7.4, with a standard deviation of 4.2. For the 19 with this ion, the mean error was +18.2, with a standard deviation of 9.7. For the 39 with this ligand, the mean error was +8.3, with a standard deviation of 4.2.", "log₁₀ K of binding": {"ωB97M-V": 9.9, "PBE0-D3(BJ)": 10.7, "r²SCAN-D4": 10.9, "LC-ωPBE-D3(BJ)": 10.6}, "agreement": "The 4 methods agree in sign, and span 1.0, or 10% of ωB97M-V's value. They share the structures and the model of the water, whose errors aren't in that spread.", "in_another_continuum": {"ωB97M-V in C-PCM": 9.2}}], "free_energy's_parts_kJ_per_mol": {"ωB97M-V energy in a vacuum": -527.4, "ωB97M-V SMD solvation": 477.8, "B3LYP-D4 nuclear motion, with spin and symmetry": -7.1, "total with no outer waters": -56.7, "ωB97M-V change to the model with outer waters": 44.7, "total with 12 outer waters": -12.0}, "species": [{"species": "[FeCl₂(H₂O)₄]⁺", "spin": "sextet", "spins_tried": ["sextet"], "ωB97M-V_⟨S²⟩": 8.758, "coordination_number": 6, "shape": "octahedral", "opposite_each_other": ["Cl and H₂O", "Cl and H₂O", "H₂O and H₂O"], "bonds_to_the_centre": [{"donor": "Cl", "B3LYP-D4_lengths_Å": [2.259, 2.26], "ωB97M-V_bond_orders": [0.58, 0.58]}, {"donor": "H₂O", "B3LYP-D4_lengths_Å": [2.112, 2.113, 2.169, 2.171], "ωB97M-V_bond_orders": [0.22, 0.22, 0.17, 0.17]}], "ωB97M-V_charges_e": {"Fe": 1.79, "Cl, on average": -0.62, "H₂O, on average": 0.11}, "ωB97M-V_spin_on_the_centre": 4.26, "most_positive_proton": {"on": "O", "ωB97M-V_charge_e": 0.445, "B3LYP-D4_bond_length_Å": 0.973}, "ωB97M-V_levels_eV": {"highest filled": -10.473, "lowest empty": -1.916}, "ωB97M-V_dipole_D": 17.3, "ωB97M-V_SMD_solvation_energy_kJ_per_mol": -391.8, "B3LYP-D4_zero_point_energy_kJ_per_mol": 266.9, "symmetry_number": 2, "searched": {"relaxations by the learned potential": 396, "constitutions ranked by DFT": 21, "forms that DFT began to relax": 13}, "its_clusters_with_outer_waters": [{"hydrogen_bonds_given_to_the_outer_waters": 7, "hydrogen_bonds_taken_from_them": 3, "ωB97M-V_charge_on_them_e": 0.49, "B3LYP-D4_bonds_to_the_centre_Å": {"Cl": [2.286, 2.316], "H₂O": [2.057, 2.109, 2.132, 2.161]}, "ωB97M-V_chemical_potential_less_that_with_no_outer_waters_kJ_per_mol": -24.0}]}, {"species": "Cl⁻", "spin": "singlet", "ωB97M-V_most_negative_donor's_charge_e": -1.0, "ωB97M-V_levels_eV": {"highest filled": -8.9, "lowest empty": 2.17}, "ωB97M-V_dipole_D": 0.0, "ωB97M-V_SMD_solvation_energy_kJ_per_mol": -269.7, "B3LYP-D4_zero_point_energy_kJ_per_mol": 0.0, "symmetry_number": 1, "its_clusters_with_outer_waters": [{"hydrogen_bonds_given_to_the_outer_waters": 0, "hydrogen_bonds_taken_from_them": 4, "ωB97M-V_charge_on_them_e": -0.25, "ωB97M-V_chemical_potential_less_that_with_no_outer_waters_kJ_per_mol": -32.2}, {"hydrogen_bonds_given_to_the_outer_waters": 0, "hydrogen_bonds_taken_from_them": 4, "ωB97M-V_charge_on_them_e": -0.27, "ωB97M-V_chemical_potential_less_that_with_no_outer_waters_kJ_per_mol": -30.5}, {"hydrogen_bonds_given_to_the_outer_waters": 0, "hydrogen_bonds_taken_from_them": 4, "ωB97M-V_charge_on_them_e": -0.26, "ωB97M-V_chemical_potential_less_that_with_no_outer_waters_kJ_per_mol": -31.9}]}, {"species": "[FeCl₃(H₂O)₃]", "spin": "sextet", "spins_tried": ["sextet"], "ωB97M-V_⟨S²⟩": 8.758, "coordination_number": 6, "shape": "distorted octahedral", "opposite_each_other": ["Cl and H₂O", "Cl and H₂O", "Cl and H₂O"], "bonds_to_the_centre": [{"donor": "Cl", "B3LYP-D4_lengths_Å": [2.292, 2.293, 2.299], "ωB97M-V_bond_orders": [0.52, 0.52, 0.51]}, {"donor": "H₂O", "B3LYP-D4_lengths_Å": [2.194, 2.204, 2.217], "ωB97M-V_bond_orders": [0.16, 0.15, 0.15]}], "ωB97M-V_charges_e": {"Fe": 1.71, "Cl, on average": -0.66, "H₂O, on average": 0.09}, "ωB97M-V_spin_on_the_centre": 4.21, "most_positive_proton": {"on": "O", "ωB97M-V_charge_e": 0.434, "B3LYP-D4_bond_length_Å": 0.972}, "ωB97M-V_levels_eV": {"highest filled": -10.016, "lowest empty": -1.433}, "ωB97M-V_dipole_D": 15.12, "ωB97M-V_SMD_solvation_energy_kJ_per_mol": -152.9, "B3LYP-D4_zero_point_energy_kJ_per_mol": 201.9, "symmetry_number": 3, "searched": {"relaxations by the learned potential": 528, "constitutions ranked by DFT": 21, "forms that DFT began to relax": 18}, "other_forms": [{"form": "[FeCl₃(H₂O)₂]", "spin": "sextet", "shape": "trigonal bipyramidal", "donors": {"Cl": 3, "H₂O": 2}, "free_energy_above_it_with_no_outer_waters_kJ_per_mol": {"ωB97M-V": 9.8, "PBE0-D3(BJ)": 3.4, "r²SCAN-D4": 6.2, "LC-ωPBE-D3(BJ)": 2.7}}, {"form": "[FeCl₃(H₂O)]", "spin": "sextet", "shape": "tetrahedral", "donors": {"Cl": 3, "H₂O": 1}, "free_energy_above_it_with_no_outer_waters_kJ_per_mol": {"ωB97M-V": 12.1, "PBE0-D3(BJ)": 1.0, "r²SCAN-D4": 6.2, "LC-ωPBE-D3(BJ)": -1.1}}], "B3LYP-D4_harmonic_wavenumbers_cm⁻¹": "42 82 92 95 105 129 143 147 155 169 176 192 222 228 302 306 307 318 422 476 483 578 604 622 1555 1564 1580 3738 3739 3741 3817 3818 3818", "B3LYP-D4_atoms_Å": "Fe 0.000 0.000 0.000; Cl -0.738 2.166 0.153; Cl 1.275 -0.165 1.897; Cl -1.882 -1.130 0.682; O -0.792 -0.224 -2.059; O 0.969 -1.858 -0.685; O 1.696 0.759 -1.167; H -1.763 -0.237 -2.103; H -0.511 0.470 -2.678; H 1.139 -2.505 0.020; H 0.446 -2.328 -1.356; H 1.520 1.544 -1.713; H 2.070 0.095 -1.770", "its_clusters_with_outer_waters": [{"hydrogen_bonds_given_to_the_outer_waters": 5, "hydrogen_bonds_taken_from_them": 2, "ωB97M-V_charge_on_them_e": 0.31, "B3LYP-D4_bonds_to_the_centre_Å": {"Cl": [2.322, 2.356, 2.368], "H₂O": [2.096, 2.133, 2.158]}, "ωB97M-V_chemical_potential_less_that_with_no_outer_waters_kJ_per_mol": -19.9}], "the_first_cluster's_B3LYP-D4_atoms_Å": "Fe 0.000 0.000 0.000; Cl -0.965 1.888 1.054; Cl 1.192 -0.663 1.879; Cl -1.807 -1.490 0.254; O -0.935 0.505 -1.850; O 1.050 -1.501 -1.139; O 1.566 1.200 -0.706; H -1.914 0.601 -1.771; H -0.651 1.342 -2.299; H 1.977 -1.281 -1.321; H 0.665 -1.811 -2.008; H 1.521 2.181 -0.544; H 1.862 1.089 -1.649; O -2.420 3.630 -1.193; H -2.802 4.471 -0.898; H -1.965 3.253 -0.410; O 2.459 1.056 -3.243; H 3.352 0.691 -3.333; H 1.890 0.562 -3.902; O 0.026 -2.369 -3.441; H 0.285 -3.270 -3.687; H -0.963 -2.393 -3.289; O 2.853 5.405 -5.185; H 3.818 5.510 -5.180; H 2.649 5.078 -6.075; O -3.611 1.203 -1.758; H -4.155 0.898 -1.017; H -3.387 2.142 -1.562; O 1.911 3.750 -3.190; H 2.256 2.836 -3.318; H 2.277 4.310 -3.913; O -2.579 -2.284 -2.872; H -2.492 -1.984 -1.947; H -2.924 -1.499 -3.370; O -3.519 -0.082 -4.214; H -2.773 0.385 -4.655; H -3.676 0.444 -3.400; O 1.600 3.884 -0.485; H 1.729 4.008 -1.457; H 0.711 4.226 -0.301; O -0.648 2.849 -3.167; H 0.231 3.300 -3.188; H -1.230 3.346 -2.553; O 0.901 -0.247 -4.980; H 0.565 -1.031 -4.487; H 0.103 0.303 -5.156; O -1.359 1.334 -5.279; H -1.155 1.996 -4.570; H -1.496 1.844 -6.091"}], "run_times": ["a search by a learned potential (OrbMol-v2, with a cheap continuum), with single points by B3LYP-D4 in C-PCM water in PySCF, 3 runs (3 to 18 atoms): 18 to 186 s each on 8 vCPUs (AMD EPYC).", "relaxation of the likeliest forms by B3LYP-D4 in C-PCM water, in PySCF, 4 runs (13 to 18 atoms): 422 to 609 s each on 8 vCPUs (AMD EPYC, Intel Xeon).", "a search by a learned potential (OrbMol-v2, with a cheap continuum), with single points and forces by B3LYP-D4 in C-PCM water in PySCF, 2 runs (16 to 18 atoms): 222 to 238 s each on 8 vCPUs (AMD EPYC).", "a search by a learned potential (OrbMol-v2, with a cheap continuum and a closed-shell stand-in for the centre), with single points and forces by B3LYP-D4 in C-PCM water in PySCF, 2 runs (13 to 15 atoms): 168 to 185 s each on 8 vCPUs (AMD EPYC, Intel Xeon).", "relaxation of the likeliest forms by B3LYP-D4 in C-PCM water, in PySCF (3 atoms): 17 s on 4 vCPUs (AMD EPYC).", "vibrations by B3LYP-D4 in C-PCM water, in PySCF, 2 runs (3 to 7 atoms): 5 to 284 s each on 4 vCPUs (AMD EPYC, Intel Xeon).", "def2-TZVPD single points in PySCF, in four functionals in SMD water, and in ωB97M-V also in C-PCM and a vacuum, 10 runs (1 to 15 atoms): 9 to 559 s each on 4 vCPUs (AMD EPYC, Intel Xeon).", "vibrations by B3LYP-D4 in C-PCM water, in PySCF, 3 runs (10 to 15 atoms): 149 to 316 s each on 16 vCPUs (AMD EPYC, Intel Xeon).", "a search of outer waters by a learned potential (OrbMol-v2, with a cheap continuum), 5 runs (37 to 51 atoms): 419 to 1,088 s each on 32 vCPUs (AMD EPYC).", "relaxation with outer waters by B3LYP-D4 in C-PCM water, in PySCF, 5 runs (37 to 51 atoms): 310 to 1,321 s each on 16 vCPUs (AMD EPYC, Intel Xeon).", "vibrations with outer waters by B3LYP-D4 in C-PCM water, in PySCF, 9 runs (37 to 51 atoms): 642 to 3,063 s each on 32 vCPUs (AMD EPYC, Intel Xeon).", "def2-TZVPD single points in PySCF, in three functionals in SMD water, 2 runs (49 to 51 atoms): 1,509 to 1,867 s each on 16 vCPUs (AMD EPYC).", "single point by B3LYP-D4 in C-PCM water, in PySCF (1 atoms): 11 s on 4 vCPUs (AMD EPYC).", "def2-TZVPD single points in PySCF, in three functionals in SMD water, 3 runs (37 atoms): 535 to 639 s each on 8 vCPUs (AMD EPYC, Intel Xeon)."]}